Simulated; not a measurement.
{"formula": "MgCdZn2Se4", "space_group": "I-42m", "property": "point defect", "of": {"defect": "Al on Mg's site"}, "method": {"name": "r²SCAN+rVV10 supercell at one k-point, searched from several starting structures in PBEsol, corrected for its size, and set against HSE06's band edges", "program": "VASP 6.6.1, with our DFT code for the band edges and the permittivity, and pydefect 0.10.1 for the correction"}, "notes": ["Charges from +1 to −1 were calculated, in a supercell of 48 atoms whose images lie 10.9 Å apart. There, at one mean-value k-point, away from Γ, VASP relaxed twelve defect structures with PBEsol, and then, with r²SCAN+rVV10, the best at each charge that the defect held. A relaxation stops, often at its first step in the second functional, once it is predicted to gain under 4 meV more in the first or 8 meV in the second, and that gain is counted. One that runs out of steps may have up to 50 meV left. The size correction (after Kumagai and Oba) uses a static permittivity of 8.7 to 8.8 by axis.", "The remaining notes are on the crystal's structure and ground state.", "The gap in r²SCAN+rVV10 is typically 20 to 30% too narrow, by our tests."], "caution": "Some of these results are doubtful; see the notes after them.", "structure": {"cell": {"a": 5.795, "c": 11.774}, "sites": [["Mg", "2a", 0, 0, 0], ["Cd", "2b", 0, 0, 0.5], ["Zn", "4d", 0, 0.5, 0.25], ["Se", "8i", 0.2438, 0.2438, 0.1343]], "relaxed_in": "r²SCAN+rVV10", "starting_structure": "a calculated one from the Alexandria database"}, "values": {"host_band_gap_eV": 2.43, "stable_charges": [1, 0], "transition_levels": [{"charges": "+1/0", "above_valence_band_eV": 2.4, "below_conduction_band_eV": 0.03, "kind": "shallow donor"}], "formation_energy_with_fermi_level_at_valence_band_top_eV": {"+1": -1.65, "0": 0.75}, "formation_energy_with_fermi_level_in_mid_gap_eV": -0.44, "growth_for_these_energies": {"favours_the_defect": "most", "chemical_potentials_from_elements_at_0_K_eV": {"Al": -0.44, "Mg": -1.49}, "in_equilibrium_with": ["the phases into which the crystal would decompose, in its place", "elemental Cd", "solid CdSe from the Materials Project", "solid MgSe from the Materials Project", "solid CdAl₂Se₄ from the Materials Project"]}}, "ground_state": {"method": "r²SCAN+rVV10", "program": "our DFT code", "energy_above_hull_meV_per_atom": 22, "magnetic_order": "none"}, "notes_on_the_results": {"notes": ["Aligned by the mean electrostatic potential, HSE06's valence-band top lies 0.32 eV below r²SCAN+rVV10's, and its conduction-band bottom 0.21 eV above r²SCAN+rVV10's, whose gap is 1.90 eV with the supercell's settings. Unless it is said below, a deep level stays put while those edges move, so its depth changes by that edge's shift.", "The level (+1/0) is shallow: no deeper state of its electron was found by a search that began in PBEsol, and a hydrogen-like model with a calculated band mass of 0.16 free-electron masses binds it by roughly 0.028 eV.", "At a charge of +1, it has 4 Se at 2.41 Å, where Mg had 4 Se at 2.55 Å.", "These energies put the crystal 22 meV per atom above its competing phases of other formulas, which is within the functional's error, so it is taken as level with them, which narrows the chemical potentials' range or fixes them.", "With the Fermi level at the valence-band top, the formation energy is 4.46 eV at a charge of −1. By these runs that charge is never stable, and in a larger cell the defect may not keep it.", "With the Fermi level less than 1.65 eV above the valence-band top its energy is below zero, so it would form until it had pushed the Fermi level back.", "Only the nearest neighbours are listed, so longer bonds may be left out. HSE06 often makes so wide a gap too narrow, by a few tenths of an eV or, in the widest, by over 2 eV, so levels may lie further from one edge or both than is given, and one just inside the true gap may be missed. The edges' error also passes into the formation energies of charged states, and of those with a shallow or localised carrier."], "on_the_method": {"known_error": "Twenty donors' levels were 0.15 eV from measured ones on average, but the seven deeper than 0.1 eV were 0.4 off and the worst 1.4; formation energies were 0.5 eV off for Schottky and Frenkel pairs, nearly all in halides, and a like calculation of neutral oxygen vacancies was 0.8 eV off."}}, "run_times": {"this_property": ["Our DFT code, r²SCAN single point, 2 runs (8 atoms): 9 s (75 k-points) and 13 s (200 k-points) on 4 vCPUs (AMD EPYC).", "Our DFT code, r²SCAN single point with band energies, 2 runs (8 atoms, 75 k-points): 9 s (bands at 3 k-points) and 21 s (bands at 49 k-points) on 4 vCPUs (AMD EPYC).", "Our DFT code, HSE06 single point with band energies (8 atoms, 75 k-points, bands at 1 k-point): 51 s on 16 vCPUs (AMD EPYC).", "Our DFT code, r²SCAN single point with band energies (8 atoms, 5×5×5 k-mesh, bands at 4 k-points): 11 s on 4 vCPUs (AMD EPYC).", "Our DFT code, r²SCAN DFPT Γ-point phonons, permittivity and Born charges with their ground state (8 atoms, 75 k-points, 6×6×6 k-mesh for the density and further k-points of its own for the field's response): 40 s on 16 vCPUs (AMD EPYC).", "pydefect, finite-size charge corrections, 11 runs: 1 to 2 s each on 4 vCPUs (AMD EPYC), summing to 18 s.", "Its runs, timed or not, include those on the perfect crystal, and any on an element, but not those behind its hull of competing phases."]}}